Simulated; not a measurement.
{"film": "amorphous InGaZnO₄", "defect": "one H in an oxygen vacancy", "method": "Plane-wave PAW DFT in VASP 6.6.1, with the potentials In_d, Ga_d_GW, Zn, O and H, at 450 eV, in a periodic amorphous cell of about 72 metal atoms, made self-consistent at the one k-point (¼, ¼, ¼). Each run begins with a rough one in PBEsol, which in a charged cell gives a BRMIX warning, as it starts from neutral atoms. Every run is a single point at a structure that r²SCAN relaxed in our DFT code, in a cell that a learned potential had quenched. A defect's structure is a minimum from a search about one site. It needn't be the lowest there, nor its charge the stable one. The cell has one defect for about 100 O, and a uniform background cancels any charge. Its O are matched to the perfect film's by the least movement, which also names any vacant site, and a distance from the defect is from the nearest of that site and its H. r²SCAN and LAK are meta-GGAs, and HSE06 is a screened hybrid. A shift is a core electron's binding energy, as XPS sees it, less its element's mean in the perfect cell. An initial-state shift has no hole, and is that of the depth of r²SCAN's 1s level, for the metals too. A shift with the hole comes from the cost in total energy of taking an electron from one atom's O 1s, In 3d, Ga 2p or Zn 2p shell and out of the cell, while the valence electrons relax, without spin, and the atoms and the other core electrons are held. That cost less the 1s level's depth is set against its mean over eight O, or two atoms of that metal, drawn at random from the perfect cell, and the difference is added to the initial-state shift. A defect's cell is aligned with the perfect one on the levels of the half of the atoms that lie furthest from the defect. The atoms described are any hydroxyl's O, the nearest metal to any H on metal and, where electrons are trapped, the nearby metal or pair of metals whose spheres gain most s electrons in r²SCAN. Beside an H, those must also match the metals that hold the electrons in our DFT code. If that leaves no O or no metal, the most changed one is added, which is that within 4 Å whose 1s level the defect moves most, up or down. In, Ga and Zn count as bonded to O within 2.65, 2.35 and 2.5 Å, and to H within 2.45, 2.2 and 2.25, and H to O within 1.3.", "film's_making": "The film is modelled by 8 cubic, periodic and stoichiometric cells of 168 atoms, with no surface and no hydrogen of their own. A learned potential cooled each from a melt, at 10 K/ps from 1,900 to 700 K, at no pressure. r²SCAN relaxed the cells to zero pressure, though a cube keeps a shear stress of about 1 GPa, and aged them: it put a vacancy (neutral, and +2) or a proton at each O, or a hydride beside each metal atom, relaxed, undid that and relaxed again, and kept any form that was over 0.04 eV lower with no O–O or metal–metal bond. A wider search can still find lower ones. A sputtered or ALD film isn't made so, and its structure may differ.", "known_errors": "An initial-state shift can have the wrong sign beside a defect: in our first 450 or so defects, r²SCAN's hole added 0.4 to 1.0 eV at a hydroxyl, and took 0.3 to 1.0 eV from a metal with trapped electrons, 0.2 ± 0.1 from a hydride's metal and 0.1 ± 0.2 from an O beside a vacancy. Beside a charged defect that was alone, with no free carriers, the shifts would be roughly 0.2 eV higher for each positive charge and lower for each negative one, which can be 100% of them, and that isn't added. The few drawn atoms leave the zero of the shifts with a hole unsure by about 0.04 eV, or 8% of a shift of 0.5 eV. In five defects' cells, a cutoff of 600 eV or four k-points moved r²SCAN's shifts by at most 0.01 eV, or 2% of their mean size. Between gases, such shifts were within about 5% of those of PySCF with all electrons, though each metal had only two or three gases. No larger cell was tried, and no second code has repeated a film.", "lab_check": "Against hydroxyls' measured O 1s shifts in eight crystalline hydroxides and oxyhydroxides, r²SCAN's were 14% (0.16 eV) off on average, mostly too small, which passes our bar of 25%. LAK's and HSE06's were 12% off. In amorphous InGaZnO₄, ZnGa₂O₄ and ZnAl₂O₄, seven separations of O 1s from a metal's line, less the same in that metal's own oxide, were 92% (0.23 eV) off in r²SCAN, which misses that bar, though the sources themselves scatter by 0.1 to 0.3 eV. The shifts of metal–metal bonds in GaSe and InSe had the right sign and were 33% too small, but are too few for a test. No shift at a vacancy or a hydride was checked.", "series": "XPS shifts: single H atoms in oxygen vacancies in amorphous InGaZnO₄", "cell": {"name": "cell 3, site 145", "atoms_with_no_defect": "In24 Ga24 Zn24 O96", "side_Å": 12.92, "film's_density_g/cm³": 5.84}, "charge": "+1", "hydrogen_is": "H on metal", "metals_about_the_vacant_site_in_the_perfect_film": "Ga2Zn", "atoms_within_4_Å_of_the_defect_or_described_below,_by_their_numbers_in_this_cell,_xyz_in_Å": "the vacant site: 0.08 0.38 0.09; H 167: 0.00 0.00 0.00; Ga 44: -0.67 -1.36 0.44; Zn 68: -0.93 2.58 0.36; O 78: -2.57 -1.00 -0.25; O 83: 0.84 0.15 2.80; O 158: 0.93 -2.36 1.25; O 134: -1.66 1.67 1.92; Ga 32: 1.96 1.38 2.09; O 122: 1.09 2.83 1.35; O 108: -1.60 -1.35 2.14; Ga 35: -1.01 0.24 2.88; O 104: -0.67 -2.87 -0.72; O 132: -1.28 -1.05 -2.72; O 163: -2.04 2.32 -1.26; Zn 64: 0.44 -2.19 -2.43; In 11: -2.83 0.41 -1.85; O 106: 2.19 -2.19 -1.47; O 144: 3.37 0.85 0.99; O 90: 2.81 0.53 -2.03; Ga 29: 2.25 -3.01 0.13; O 80: 0.81 2.31 -3.17", "about_this_form": ["The perfect film here is a lower form of the cell, to which the search for this defect led, though the drawn atoms are the first form's."], "atoms": [{"line": "O 1s of atom 122", "is": "the most changed O within 4 Å", "neighbours_(and_how_many_O_each_metal_has)": "Ga at 1.85 Å (4 O), Zn at 2.05 Å (4 O), In at 2.20 Å (5 O), Zn at 2.26 Å (4 O)", "from_the_defect_Å": 2.93, "in_the_perfect_film": "Ga at 1.88 Å (4 O), Zn at 1.98 Å (4 O), In at 2.19 Å (5 O), Zn at 2.24 Å (5 O)", "moved_from_there_Å": 0.2, "initial-state_shift_in_r²SCAN_eV": 0.62, "of_which_the_change_from_the_perfect_film_eV": 0.5, "shift_with_the_hole_eV": {"r²SCAN": 0.52, "LAK": 0.51, "HSE06": 0.53}}, {"line": "Ga 2p of atom 44", "is": "the nearest metal to an H on metal", "neighbours": "O at 1.91, 1.95, 2.06 and 2.06 Å; H at 1.57 Å; nearest metal Ga at 2.94 Å", "from_the_defect_Å": 1.57, "in_the_perfect_film": "O at 1.87, 1.92, 1.94, 2.01 and 2.04 Å; nearest metal Ga at 2.97 Å", "moved_from_there_Å": 0.06, "initial-state_shift_in_r²SCAN_eV": -0.18, "of_which_the_change_from_the_perfect_film_eV": -0.07, "shift_with_the_hole_eV": {"r²SCAN": -0.32, "LAK": -0.31, "HSE06": -0.37}}], "other_atoms_within_4_Å": {"columns": "the atom (and its neighbours), its distance from the defect in Å, its initial-state shift in r²SCAN, and the change in that from the perfect film, in eV", "rows": ["Zn 68 (4 O, was 5 O) 2.44 0.53 0.56", "O 78 (In3Ga) 2.77 -0.29 -0.14", "O 83 (Ga2Zn) 2.82 0.20 0.45", "O 158 (Ga3) 2.83 0.08 -0.05", "O 134 (Ga2Zn) 2.84 0.28 0.28", "Ga 32 (4 O) 2.92 0.06 0.28", "O 108 (InGa2) 3.00 -0.09 0.02", "Ga 35 (4 O) 3.00 0.18 0.17", "O 104 (InGaZn2) 3.04 -0.26 -0.07", "O 132 (In2Zn2) 3.18 -0.72 -0.01", "O 163 (InGaZn) 3.18 0.34 0.14", "Zn 64 (5 O) 3.31 -0.39 -0.04", "In 11 (6 O) 3.41 -0.25 0.04", "O 106 (Ga2Zn) 3.43 0.03 -0.01", "O 144 (In2GaZn) 3.44 0.12 -0.12", "O 90 (InGa2) 3.46 -0.24 -0.04", "Ga 29 (4 O) 3.76 0.27 -0.07", "O 80 (GaZn2) 3.86 0.13 -0.05"]}, "initial-state_shifts_in_r²SCAN_of_the_cell's_95_O": {"mean_change_from_the_perfect_film_of_the_13_within_4_Å_eV": 0.07, "greatest_eV": {"here": 1.12, "at_the_same_sites_in_the_perfect_film": 0.97}, "number_over_+0.8_eV": {"here": 4, "at_the_same_sites_in_the_perfect_film": 3}}, "rough_addition_to_the_shifts_beside_the_defect_if_it_were_alone,_with_no_background_or_free_carriers,_as_a_point_charge_in_the_film's_calculated_static_permittivity_eV": 0.2, "mean_seconds_for_one_hole_on_16_vCPUs,_with_the_last_two_starting_from_r²SCAN's_orbitals": {"the start in PBEsol": 257, "r²SCAN": 412, "LAK": 590, "HSE06": 2584}, "run_times": ["r²SCAN ground state, with core levels and field gradients, in VASP, 2 runs (168 atoms): 783 to 923 s each on 16 vCPUs (AMD EPYC).", "single points with a core hole in r²SCAN, then LAK, then HSE06, in VASP, 2 runs (168 atoms): 3,796 to 3,892 s each on 16 vCPUs (AMD EPYC, Intel Xeon).", "LAK ground state, with core levels and field gradients, in VASP (168 atoms): 567 s on 16 vCPUs (Intel Xeon).", "HSE06 ground state, with core levels and field gradients, in VASP (168 atoms): 2,732 s on 16 vCPUs (Intel Xeon)."]}